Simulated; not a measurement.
{"formula": "PbPdO2", "space_group": "Imma", "property": "Seebeck coefficient against doping and temperature", "of": {"carriers": "holes"}, "method": {"name": "Boltzmann equation at a constant relaxation time, on HSE06's bands with spin–orbit coupling, as our own script fitted them to its levels and r²SCAN's", "program": "The DFT code and BoltzTraP2 26.3.1", "known_error": "In our tests on five undoped semimetals at 300 K, it had the wrong sign in two, and missed the measured coefficients by 8 to 79 μV/K, while it gave another, Fe₂VAl, a false gap of about 1 eV. In later tests with the DFT code on ScAs and WSi₂, whose bands overlap by over 1 eV, it had the right signs, and missed their small coefficients by up to 7 μV/K. In our tests on 16 doped crystals with gaps under 1 eV in r²SCAN, it missed 66 measured coefficients by 20 μV/K in the median, and nine in ten by under 70."}, "notes": ["BoltzTraP2 interpolated the bands from 208 k-points that symmetry leaves distinct, and misses further points near the edges by about 1 meV.", "Each mass is that of one parabolic band with as many holes and the same conductivity or Seebeck coefficient. Those are of the holes alone, and count the undoped crystal's own among them.", "The values without an axis are for grains of all orientations side by side.", "While one sign of carrier conducts, the coefficient depends on how the relaxation time changes with energy, and not on its length. The second set of values has scattering in proportion to the density of states, which in doped crystals missed measurements by more, nearly always falling short, and sometimes had the wrong sign.", "Doping only moves the Fermi level in the static crystal's bands, which is crude at 10²¹ per cm³. Phonon drag and polarons are left out, and whether the crystal can be so doped or so heated isn't calculated."], "caution": "Some of these results are doubtful; see the notes after them.", "structure": {"cell": {"a": 5.465, "b": 9.458, "c": 4.711}, "sites": [["Pb", "4e", 0, 0.25, 0.4778], ["Pd", "4a", 0, 0, 0], ["O", "8g", 0.25, 0.5998, 0.25]], "relaxed_in": "r²SCAN", "starting_structure": "a measured one from the Crystallography Open Database"}, "values": {"net_doping_per_cm3": [1e+18, 1e+19, 1e+20, 1e+21], "seebeck_coefficient_microvolt_per_K": {"300 K": [376, 187, 58, null], "600 K": [468, 273, 109, null], "900 K": [487, 328, 152, null]}, "seebeck_coefficient_with_scattering_by_density_of_states_microvolt_per_K": {"300 K": [327, 144, 31, null], "600 K": [413, 220, 65, null], "900 K": [457, 270, 97, null]}, "seebeck_coefficient_by_axis_microvolt_per_K": {"a": {"300 K": [374, 185, 54, null], "600 K": [461, 267, 101, null], "900 K": [479, 318, 140, null]}, "b": {"300 K": [377, 189, 61, null], "600 K": [472, 278, 115, null], "900 K": [495, 335, 159, null]}, "c": {"300 K": [376, 189, 60, null], "600 K": [470, 276, 113, null], "900 K": [487, 333, 156, null]}}, "conductivity_over_relaxation_time_1e18_per_ohm_m_s": {"300 K": [0.068, 0.67, 5.9, null], "600 K": [0.064, 0.63, 5.7, null], "900 K": [0.063, 0.59, 5.4, null]}, "conductivity_over_relaxation_time_by_axis_1e18_per_ohm_m_s": {"a": {"300 K": [0.074, 0.73, 6.0, null], "600 K": [0.067, 0.66, 5.7, null], "900 K": [0.064, 0.6, 5.3, null]}, "b": {"300 K": [0.057, 0.56, 5.1, null], "600 K": [0.054, 0.53, 5.0, null], "900 K": [0.055, 0.51, 4.9, null]}, "c": {"300 K": [0.073, 0.72, 6.6, null], "600 K": [0.069, 0.69, 6.4, null], "900 K": [0.07, 0.65, 6.2, null]}}, "undoped_seebeck_coefficient_microvolt_per_K": {"600 K": 210, "900 K": 122}, "undoped_seebeck_coefficient_with_scattering_by_density_of_states_microvolt_per_K": {"600 K": 716, "900 K": 495}, "undoped_seebeck_coefficient_by_axis_microvolt_per_K": {"a": {"600 K": 246, "900 K": 140}, "b": {"600 K": 252, "900 K": 148}, "c": {"600 K": 149, "900 K": 87}}, "undoped_conductivity_over_relaxation_time_1e18_per_ohm_m_s": {"600 K": 0.0005, "900 K": 0.02}, "undoped_conductivity_over_relaxation_time_by_axis_1e18_per_ohm_m_s": {"a": {"600 K": 0.00052, "900 K": 0.02}, "b": {"600 K": 0.00041, "900 K": 0.017}, "c": {"600 K": 0.00058, "900 K": 0.023}}, "undoped_carriers_of_each_sign_per_cm3": {"600 K": 5100000000000000.0, "900 K": 2.1e+17}, "fermi_level_below_the_valence_band_top_eV": {"300 K": [-0.05, 0.02, 0.18, null], "600 K": [-0.15, -0.03, 0.16, null], "900 K": [-0.28, -0.1, 0.14, null]}, "conductivity_mass_in_electron_masses": {"300 K": [0.41, 0.42, 0.48, null], "600 K": [0.44, 0.45, 0.49, null], "900 K": [0.48, 0.48, 0.52, null]}, "seebeck_mass_in_electron_masses": {"300 K": [0.4, 0.4, 0.42, null], "600 K": [0.41, 0.41, 0.43, null], "900 K": [0.43, 0.43, 0.45, null]}, "highest_power_factor_over_relaxation_time_1e10_W_per_m_K2_s": {"300 K": 2.5, "600 K": 7.0, "900 K": 13}, "doping_at_that_power_factor_per_cm3": {"300 K": 2e+19, "600 K": 7e+19, "900 K": 7e+20}, "seebeck_coefficient_at_that_power_factor_microvolt_per_K": {"300 K": 136, "600 K": 134, "900 K": 69}, "with_a_coefficient_of_at_least_100_microvolt_per_K": {"highest_power_factor_over_relaxation_time_1e10_W_per_m_K2_s": {"900 K": 13}, "doping_at_that_power_factor_per_cm3": {"900 K": 1e+20}, "seebeck_coefficient_at_that_power_factor_microvolt_per_K": {"900 K": 131}}, "gap_of_these_bands_eV": 0.94}, "ground_state": {"method": "r²SCAN", "program": "dft", "energy_above_hull_meV_per_atom": 0, "magnetic_order": "none"}, "notes_on_the_results": {"notes": ["The bands are r²SCAN's, corrected by a fit to HSE06's own levels at 76 k-points. Near the edges the fit misses a point that is left out of it by about 8 meV, on average.", "The bands have a gap of 0.94 eV, against an overlap of 0.01 eV in r²SCAN with spin–orbit coupling. HSE06 was made self-consistent on a thin k-mesh, which can widen a narrow gap by about 0.05 eV.", "Within 0.3 eV of their top, the valence bands have maxima at the zone-boundary point k = (0, 1, 0) (one valley). Here k is in the reciprocal axes of the conventional cell. Valleys with a barrier of under 15 meV between them count as one.", "If the real crystal has a gap, even HSE06 may leave it too narrow or closed, since the structure was relaxed without one, which can move the bonds that set it.", "The undoped crystal's own electrons and holes change the coefficient by 10 μV/K or more up to 10¹⁸ per cm³ at 900 K, and the second set's often at heavier doping and lower temperature too. Those values hang on the gap, and on giving electrons and holes the same relaxation time.", "The undoped values hang on the gap, and the coefficient above all on the assumption that electrons and holes have the same relaxation time. At 600 K they hold only for a perfect crystal, since a real one's defects can outnumber so few carriers. At 300 K the gap is too wide for the sums to give them.", "A null Seebeck coefficient at one doping is where the Fermi level would lie over 0.5 eV beyond the gap, which wasn't calculated.", "The highest power factor is sought among the dopings of 10¹⁷ to 10²¹ per cm³ that give the coefficient the carriers' own sign, and leave the Fermi level within 0.5 eV of the gap. At 900 K it is still rising at one of those limits. At 900 K its coefficient is under 100 μV/K in size, so the carriers' own conduction of heat would leave a poor thermoelectric.", "The remaining notes are on the crystal's structure and ground state.", "The ground state's bands, in r²SCAN, touch or overlap only slightly, and that functional can close a real gap."]}, "run_times": {"this_property": ["r²SCAN+SOC single point with band energies, 6 runs (8 atoms, 432 k-points): from 12 s (bands at 11 k-points) to 20 s (bands at 39 k-points) on 16 vCPUs (AMD EPYC), summing to 94 s.", "Gaussian-process model of a hybrid's correction to the bands, 4 runs: 1 s each on 4 vCPUs (Intel Xeon), summing to 4 s.", "HSE06+SOC single point with band energies, 3 runs (8 atoms, 32 k-points, light settings): from 40 s (bands at 20 k-points) to 44 s (bands at 25 k-points) on 16 vCPUs (AMD EPYC), summing to 2.1 min.", "BoltzTraP2, band interpolation and Boltzmann transport (8 atoms, 3 bands, 208 irreducible k-points): 4 s on 4 vCPUs (Intel Xeon).", "BoltzTraP2, band interpolation and search for valleys (8 atoms, 3 bands, 208 irreducible k-points): 2 s on 4 vCPUs (Intel Xeon).", "Together these used 59 vCPU-minutes."]}}